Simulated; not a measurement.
{"material": "amorphous Si₆₃Y₃₇ oxynitride with 32% N", "nominal_atomic_percent": {"N": 19.52, "O": 41.49, "Si": 24.56, "Y": 14.43}, "how_its_cells_were_made": "The learned potential PET-MAD-S 1.6 cooled 6 melts of about 100 atoms (starting temperature 3800 to 4300 K) at 83 to 94 K/ps, with its pressure corrected to DFT's, to 45% of their starting temperature, and then to 300 K in a few ps. VASP, in r²SCAN+rVV10 without spin, then relaxed each glass's atoms and volume at 0 K. Springs kept the hot anions from pairing. So fast a quench leaves more disorder than a real glass has, and the composition may really crystallise or unmix.", "cells": 6, "density": {"method": "The volume that VASP's r²SCAN+rVV10 gave after the learned potential's quench.", "known_error": "It was 4% from the measured density (root mean square) in 45 oxide glasses and dense films.", "g_per_cm3": 3.78}, "thermal_conductivity": {"method": "Calculated by the harmonic theory of Allen and Feldman, in r²SCAN+rVV10 without spin, by our plane-wave PAW DFT code. That relaxed each cell's atoms again at its volume, to 0.003 eV/Å, and found its force constants by perturbation theory, at 500 eV and Γ. They were interpolated to 4×4×4 wavevectors, with the long-ranged forces of the Born charges. A mode's diffusivity sums its couplings to the others by the heat flux, and we gave that sum's delta function a Gaussian's standard deviation of 1.4 meV, which is four spacings of the lower half of the modes. The modes have Bose–Einstein statistics, and the structure is frozen at every temperature. Anharmonicity, the long free paths of sound waves, any electrons' heat and a film's interfaces are left out.", "known_error": "It usually reads low, and it failed its check on films. For about 55 bulk oxide glasses at room temperature, it gave a median 0.8 of the measured value, and 0.65 to 1.1 for eight in ten. About a quarter of those were measured as diffusivities, which we multiplied by our own heat capacities. For 19 oxide and nitride films the median was 0.8 too, but that range was 0.5 to 1.6, and it predicted the changes between one laboratory's films no better than assuming none. In–Zn and In–Ga–Zn oxides read 0.45 to 0.75, and no oxide of Hf or Zr could be checked. Other temperatures are nearly unchecked, and the cold values can be much lower still, as Si₃N₄'s was at 100 K.", "numerical_tests": "In tests on three to fourteen oxide cells each, other k-points, a higher cutoff or HSE06 moved the value at 300 K by under 2%. Twice the atoms moved Al₂O₃'s by 2%, and SiO₂'s by −1 ± 8%. VASP's force constants, with our own sum, agreed within 3% in two cells.", "cautions": ["Some of these results are doubtful; see the notes after them."], "at_300_k_w_per_m_k": 0.799, "its_standard_error_over_the_cells": 0.02, "by_cell_at_300_k_w_per_m_k": {"1": 0.77, "2": 0.805, "3": 0.834, "4": 0.707, "5": 0.823, "6": 0.854}, "thermal_diffusivity_at_300_k_mm2_per_s": 0.381, "by_temperature_w_per_m_k": {"100 K": 0.391, "150 K": 0.547, "200 K": 0.657, "250 K": 0.738, "300 K": 0.799, "400 K": 0.881, "500 K": 0.931, "600 K": 0.962}, "notes_on_the_results": {"cautions": ["In cell 6, some interpolated modes away from Γ are imaginary, and are left out."]}}, "minimum_thermal_conductivity": {"method": "Cahill and Pohl's formula, for comparison, with the speeds of sound from Voigt's averages of VASP's r²SCAN+rVV10 elastic constants. For those a learned potential proposed how the ions follow a strain.", "known_error": "For about 75 oxides and nitrides, the value at 300 K was a median 1.0 times the measured one, and 0.7 to 1.6 for eight in ten. Such cells' Young's moduli average about a fifth under the measured ones, so the speeds are probably a tenth low.", "longitudinal_and_transverse_speeds_km_per_s": [6.25, 3.49], "at_300_k_w_per_m_k": 1.1, "at_high_temperature_w_per_m_k": 1.3}, "thermodynamics": {"method": "Our harmonic sums over the same r²SCAN+rVV10 modes of our DFT code, at constant volume.", "known_error": "They weren't checked against measurements. They leave out anharmonicity, expansion, the glass transition and the configurational entropy.", "heat_capacity_j_per_g_k": {"100 K": 0.203, "150 K": 0.318, "200 K": 0.413, "250 K": 0.491, "300 K": 0.554, "400 K": 0.645, "500 K": 0.704, "600 K": 0.742}, "vibrational_entropy_at_300_k_j_per_k_and_mole_of_atoms": 15.5, "zero_point_energy_mev_per_atom": 91.1}, "vibrations": {"method": "Our sums over the same harmonic r²SCAN+rVV10 modes and Allen–Feldman diffusivities of our DFT code, with the cells pooled. A participation ratio is 1 where all atoms share a mode's energy equally.", "known_error": "They weren't checked against measurements. In four cells of various glasses, VASP's wavenumbers agreed within about 5 cm⁻¹ (root mean square). So small a cell describes the lowest band poorly, and overstates a localised mode's participation ratio.", "columns": ["per cent of the modes", "their mean diffusivity in mm²/s", "per cent of the conductivity at 300 K", "their mean participation ratio at Γ", "per cent of the infrared intensity at Γ, by the Born charges of every cell"], "by_wavenumber_per_cm": {"0 to 100": [5.5, 0.76, 16.8, 0.2, 0.7], "100 to 200": [14.6, 0.509, 28.8, 0.29, 3.7], "200 to 300": [14.2, 0.382, 19.5, 0.42, 6.1], "300 to 400": [12.8, 0.312, 12.9, 0.43, 5.9], "400 to 500": [11.8, 0.306, 10.1, 0.41, 9.6], "500 to 600": [9.0, 0.268, 5.7, 0.35, 8.5], "600 to 700": [5.3, 0.163, 1.6, 0.25, 4.5], "700 to 800": [5.4, 0.141, 1.1, 0.2, 9.3], "800 to 900": [6.9, 0.155, 1.3, 0.16, 18.3], "900 to 1000": [7.5, 0.21, 1.4, 0.18, 18.9], "1000 to 1100": [4.8, 0.192, 0.6, 0.12, 9.7], "1100 to 1200": [1.7, 0.177, 0.2, 0.06, 3.6], "1200 to 1300": [0.6, 0.044, 0.0, 0.03, 1.2]}}, "dielectric_response": {"method": "Perturbation theory in r²SCAN+rVV10 by our DFT code, on a shifted 2×2×2 mesh, with the ions' part from the harmonic modes at Γ. One soft mode can dominate that part in a cell, so these are medians over every cell.", "known_error": "These weren't themselves checked against measurements. In 356 oxide cells both constants were a median 2% above those of a method in VASP, whose static constant erred by about 25% against measured oxides. That one was 1.6 to 1.8 times too high for five of nine films with much La or Zr, and only 0.4 to 0.6 of the four highest measured constants, those of Nb₂O₅, SrTa₂O₆, LaLuO₃ and a bismuth borate.", "electronic_dielectric_constant": 3.5, "static_dielectric_constant": 11.3, "mean_born_charges_e": {"N": -2.39, "O": -2.04, "Si": 3.19, "Y": 3.68}}, "run_times": ["r²SCAN+rVV10 relaxation, perturbation theory with a field and Allen–Feldman sums in our DFT code, 6 runs (100 atoms): 396 to 567 s each on 16 vCPUs (AMD EPYC)."]}